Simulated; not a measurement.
{"subject": "Si₃Ge with N on 1.04% of the Si sites (3.8×10²⁰ cm⁻³)", "series": ["Dopants on 1.04% of the Si sites of Si₃Ge (3.8×10²⁰ cm⁻³)", "N on Si in Si₃Ge"], "host": {"name": "Si₃Ge", "space_group": "P-4m2", "conventional_vectors_ang": {"a": [0.0, -3.886, 0.0], "b": [3.886, 0.0, 0.0], "c": [0.0, 0.0, 5.493]}, "about": "Its lattice was relaxed beforehand in our DFT code, with r²SCAN. It's an ordered model of an alloy whose real crystals are usually disordered.", "conduction_edge_at": "M", "valence_edge_at": "Γ"}, "cell": {"about": "One neutral dopant in a periodic cell with the undoped lattice, so the dopants form an ordered array, all of them substitutional, with no pairs, clusters or compensating defects. It doesn't show whether so much can be dissolved, or how much of it would be active in a real sample. In particular, one neutral dopant can't form a negative DX centre by taking another's electron.", "formula": "Ge32Si95N", "nearest_dopants_apart_ang": 15.5, "vectors_ang": [[7.771, 7.771, 10.985], [7.771, -7.771, -10.985], [-7.771, 7.771, -10.985]]}, "structure": {"method": "r²SCAN in VASP 6.6.1 (our patched build), on a k-mesh of 3×3×3, through Γ, with our own optimiser. PBEsol first relaxed 12 starts with no symmetry in a cell of 64 atoms: the dopant on each of the 2 distinct sites, and on the best one or two, with its neighbours moved out or in, with a bond broken in either of two ways, and shaken. r²SCAN then relaxed the lowest few there, each with the symmetry that it nearly had, and the best once more with no symmetry and a bond stretched. The lowest, and up to three others that might be lower at this concentration, were then relaxed in this cell. A form with less symmetry is taken only if it's lower by about 0.03 eV. In r²SCAN, a dopant whose valence differs from the replaced atom's began with a moment, and unless one is given lost it, or was lower without it. A hybrid's own relaxation, which wasn't run, might trap a carrier that this leaves free.", "site": "Si 1c, beside 4 Si", "point_group": "m", "keeps_the_site's_symmetry": false, "dopant's_move_ang": 0.6, "bonds_ang": ["Si 1.845", "Si 1.852", "Si 1.852", "Si 3.172"], "moment_bohr_magnetons": 1.0, "the_replaced_atom's_bonds_ang": ["Si 2.362", "Si 2.362", "Si 2.362", "Si 2.362"], "atoms_near_the_dopant_ang": ["N 0.000 0.000 0.000", "Si 1.265 0.000 -1.343", "Si -0.353 -1.598 0.869", "Si -0.353 1.597 0.869", "Si -2.624 0.000 -1.782", "Si 3.380 0.000 -0.287", "Ge 1.463 -1.911 2.407", "Ge 1.462 1.911 2.407", "Ge 1.372 -1.874 -2.960", "Ge 1.372 1.873 -2.960", "Si -0.481 3.726 -0.346", "Si -0.481 -3.726 -0.346", "Ge -2.360 -1.849 2.304", "Ge -2.360 1.849 2.305", "Si 3.426 -1.946 1.041", "Si 3.426 1.946 1.041", "Si 1.484 0.000 3.847"], "other_forms": [{"energy_over_it_eV": 0.29, "site": "Si 1c, beside 4 Si", "point_group": "-42m", "keeps_the_site's_symmetry": true, "dopant's_move_ang": 0.0, "bonds_ang": ["Si 2.046", "Si 2.046", "Si 2.046", "Si 2.046"]}], "notes": ["Another site or form lies close, and the other methods might prefer it."]}, "lattice_strain": {"method": "r²SCAN in VASP 6.6.1 (our patched build): the doped cell's stress, less the undoped cell's and corrected for the plane waves' cutoff and the forces left on its atoms, over the host's stiffness. This is the strain that would free the cell, to first order, averaged over the dopant's orientations. It includes the free carriers' own effect. The bands below are at the undoped lattice, and the gap's further change is the undoped host's under this strain, in r²SCAN.", "known_error": "Against measured lattices, for 17 dopants in Si, Ge, diamond, GaAs, GaSb and two oxides, the median error in the strain over the dopants' density was 0.25 Å³, or 9%, with every sign right, which passed our check. In those oxides, Nb's in SrTiO₃ was 1% too large, and Sn's in In₂O₃ 37% too small. It has no layered host.", "mean_linear_strain_percent": -0.216, "by_axis_percent": {"across c": -0.207, "along c": -0.233}, "linear_strain_over_the_dopants'_density_ang3": -5.72, "gap's_further_change_eV": -0.011}, "bands": {"method": "Each method is a self-consistent run in VASP 6.6.1 (our patched build) on the structure above, with a Gaussian smearing of 0.08 eV and no spin–orbit coupling. Our own script unfolds its orbitals by projecting them on the host's Bloch states. A doped cell's band edge is where most of the weight of the host's edge state has gone, so the dopant's own states may lie in the gap beyond it. Where the dopant splits degenerate states, an edge or valley is the mean of those that fold onto one k-point of the cell. Changes are from the same cell with no dopant, and an edge's own shift is against the mean potential at the cores of the host's atoms beyond the dopant's neighbours. A share on an atom is that of the weight within all the atoms' spheres. Carriers count as free where over half of their orbital (or 35%, if that gives a whole number of them) lies on the host's few states nearest the edge, or nearly all on its nearest dozen, and the edge itself holds some. Two filled orbitals that share one such state evenly count as one. The plane waves reach 430 eV, with the PAW files Ge_GW, N_GW and Si_GW. The array folds host states near the conduction edge onto each other, and the dopant's self-consistent potential mixes them. The scattering potential is the root-mean-square matrix element between those that first become nearly level, about 0.21 eV from the edge and 0.57 Å⁻¹ apart, times the cell's volume. Where a second band is nearly level at the same wavevector, the mean includes the element with it too, which may be zero by symmetry. In the Born approximation the rate of scattering between them goes as its square. It isn't a mobility, and says nothing of scattering between other states. It's left out where the dopant mixes them strongly with further levels.", "known_error": "Which of a dopant's carriers are bound, and its own levels, weren't checked against measurements, and one dopant in a cell can't be a mixture of charge states. Mo on 6.25% of In₂O₃'s In sites has no free electrons here in HSE06, though measured Mo-doped films have 2 to 5×10²⁰ cm⁻³. In our tests on F in ZnO and Al in Si, a cutoff of 620 eV with finer grids moved the meta-GGAs' change of gap, Fermi level and mass by at most 1%. For Al in 54 atoms of Si, a finer k-mesh moved HSE06's by 3%, 1% and under 1%. The array's shape matters. For 147 dopants in two shapes of cell, scaled to one concentration, r²SCAN's change of gap differed by a median of 0.012 eV (28% of it), and for one in ten by over 0.04 eV, or more than its own size.", "r²SCAN, a meta-GGA": {"k_mesh": "3×3×3, through Γ", "spin": "It was started with a moment, and the array's moments are all parallel. An edge's level is the two spins' mean.", "outcome": "It gives no free carriers.", "moment_bohr_magnetons": {"cell": 1.0, "in_the_dopant's_sphere": 0.06, "in_its_neighbours'": 0.24}, "undoped_gap_eV": 0.553, "gap_change_eV": 0.02, "conduction_edge": {"shift_eV": 0.004, "weight_kept_percent": 97, "on_the_dopant_percent": 0.0, "minority_spin_over_majority_eV": 0.006}, "valence_edge": {"shift_eV": -0.016, "weight_kept_percent": 94, "on_the_dopant_percent": 1.1, "minority_spin_over_majority_eV": -0.009}, "gap_between_the_cell's_filled_and_empty_bands_at_the_k_points_run_eV": 0.382, "next_valleys": [{"band": "conduction", "at": "0.33 of the way from Γ to Z", "from_the_edge_when_undoped_eV": 0.189, "change_eV": null}], "conduction_band_at_the_level_that_one_electron_for_each_dopant_would_reach": {"slope_over_the_undoped_band's": 0.93, "at_each_pair_of_k_points": [0.91, 0.95], "with_only_the_seven_nearest_put_down_to_the_array": 0.93, "with_the_array's_own_slowing": 0.91, "weight_kept_percent": 90, "on_the_dopant_percent": 0.4, "on_the_replaced_atom_when_undoped_percent": 0.3}, "scattering_potential_for_electrons_eV_ang3": 120.0, "notes": ["The cell's own gap is narrower than that between these edges, since other states lie between them."]}, "TASK, a meta-GGA made for band gaps": {"k_mesh": "3×3×3, through Γ", "spin": "It was started with a moment, and the array's moments are all parallel. An edge's level is the two spins' mean.", "outcome": "It gives no free carriers.", "moment_bohr_magnetons": {"cell": 1.0, "in_the_dopant's_sphere": 0.05, "in_its_neighbours'": 0.29}, "undoped_gap_eV": 0.756, "gap_change_eV": 0.022, "conduction_edge": {"shift_eV": 0.006, "weight_kept_percent": 97, "on_the_dopant_percent": 0.0, "minority_spin_over_majority_eV": 0.011}, "valence_edge": {"shift_eV": -0.016, "weight_kept_percent": 94, "on_the_dopant_percent": 1.0, "split_in_the_majority_spin_between": [{"shift_eV": -0.044, "weight_percent": 56}, {"shift_eV": 0.04, "weight_percent": 38}], "minority_spin_over_majority_eV": -0.012}, "gap_between_the_cell's_filled_and_empty_bands_at_the_k_points_run_eV": 0.659, "next_valleys": [{"band": "conduction", "at": "0.33 of the way from Γ to Z", "from_the_edge_when_undoped_eV": 0.254, "change_eV": -0.007}], "conduction_band_at_the_level_that_one_electron_for_each_dopant_would_reach": {"slope_over_the_undoped_band's": 0.94, "at_each_pair_of_k_points": [0.94, 0.94], "with_only_the_seven_nearest_put_down_to_the_array": 0.94, "with_the_array's_own_slowing": 0.92, "weight_kept_percent": 91, "on_the_dopant_percent": 0.4, "on_the_replaced_atom_when_undoped_percent": 0.3}, "scattering_potential_for_electrons_eV_ang3": 130.0, "notes": ["The cell's own gap is narrower than that between these edges, since other states lie between them."]}, "LAK, a meta-GGA made for gaps and bonding": {"k_mesh": "3×3×3, through Γ", "spin": "It was started with a moment, and the array's moments are all parallel. An edge's level is the two spins' mean.", "outcome": "It gives no free carriers.", "moment_bohr_magnetons": {"cell": 1.0, "in_the_dopant's_sphere": 0.06, "in_its_neighbours'": 0.26}, "undoped_gap_eV": 0.928, "gap_change_eV": 0.012, "conduction_edge": {"shift_eV": 0.003, "weight_kept_percent": 97, "on_the_dopant_percent": 0.0, "minority_spin_over_majority_eV": 0.005}, "valence_edge": {"shift_eV": -0.008, "weight_kept_percent": 94, "on_the_dopant_percent": 1.0, "split_in_the_majority_spin_between": [{"shift_eV": -0.035, "weight_percent": 57}, {"shift_eV": 0.046, "weight_percent": 37}], "minority_spin_over_majority_eV": -0.01}, "gap_between_the_cell's_filled_and_empty_bands_at_the_k_points_run_eV": 0.702, "next_valleys": [{"band": "conduction", "at": "0.33 of the way from Γ to Z", "from_the_edge_when_undoped_eV": 0.156, "change_eV": null}], "scattering_potential_for_electrons_eV_ang3": 130.0, "notes": ["The cell's own gap is narrower than that between these edges, since other states lie between them."]}, "no_result": {"HSE06": "It wasn't run in this cell."}, "agreement": "The methods agree on the number of free carriers. At the undoped lattice the gap widens in r²SCAN, TASK and LAK."}, "run_times": ["PBEsol relaxation of a doped cell in VASP, 12 runs (64 atoms): 324 to 1,067 s each on 8 vCPUs (AMD EPYC, Intel Xeon).", "r²SCAN relaxation of a doped cell in VASP, 6 runs (64 to 128 atoms): 698 to 7,756 s each on 32 vCPUs (AMD EPYC, Intel Xeon).", "r²SCAN bands of the doped cell in VASP (128 atoms): 4,946 s on 32 vCPUs (AMD EPYC).", "r²SCAN bands of the undoped cell in VASP (128 atoms): 1,449 s on 32 vCPUs (AMD EPYC).", "TASK bands of the doped cell in VASP (128 atoms): 4,487 s on 32 vCPUs (AMD EPYC).", "TASK bands of the undoped cell in VASP (128 atoms): 1,349 s on 32 vCPUs (Intel Xeon).", "LAK bands of the doped cell in VASP (128 atoms): 6,005 s on 32 vCPUs (AMD EPYC).", "LAK bands of the undoped cell in VASP (128 atoms): 1,113 s on 32 vCPUs (AMD EPYC).", "r²SCAN stress of the doped cell in VASP (128 atoms): 13,529 s on 32 vCPUs (AMD EPYC).", "r²SCAN stress of the undoped cell in VASP (128 atoms): 2,089 s on 32 vCPUs (Intel Xeon)."]}